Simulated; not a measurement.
{"formula": "PtS2", "space_group": "P6_3mc", "property": "electronic permittivity and Born charges", "method": {"name": "HSE06 perturbation theory, with the ions held, on the structure from r²SCAN+rVV10", "program": "dft", "known_error": "In our tests of HSE06 on 19 crystals without moments, the electronic permittivity was typically 2% from the measured one, and at worst 35% too low."}, "notes": ["The indices and the reflectance, at normal incidence, hold well below the gap and above the vibrations, and the polarisability is by Clausius and Mossotti's relation. A single permittivity is a mean over directions, and the single index and the reflectance follow from the mean electronic permittivity. The principal indices are listed lowest first, and the birefringence is their spread.", "Tensors have x along a and y in the plane of a and b, and a Born tensor is that of the atom at its site's listed position, with a row for each direction of the field. An element's sites are numbered in the structure's order.", "The structure's stability wasn't tested in HSE06.", "The values leave out spin–orbit coupling."], "caution": "Some of these results are doubtful; see the notes after them.", "structure": {"cell": {"a": 3.538, "c": 10.69}, "sites": [["Pt", "2b", "1/3", "2/3", 0], ["S", "2a", 0, 0, 0.1159], ["S", "2b", "1/3", "2/3", 0.3845]], "relaxed_in": "r²SCAN+rVV10", "starting_structure": "a calculated one from the Open Quantum Materials Database"}, "values": {"electronic_permittivity": 11.2, "refractive_index": 3.35, "principal_refractive_indices": [2.507, 3.7, 3.7], "birefringence": 1.193, "reflectance_below_the_gap": 0.292, "electronic_polarisability_Å3_per_formula_unit": 10.7, "electronic_permittivity_tensor": [[13.7, 0, 0], [0, 13.7, 0], [0, 0, 6.28]], "born_charges_e": [{"site": "Pt", "mean": 1.99, "tensor": [[3.03, 0, 0], [0, 3.03, 0], [0, 0, -0.11]]}, {"site": "S1", "mean": -1.08, "tensor": [[-1.6, 0, 0], [0, -1.6, 0], [0, 0, -0.03]]}, {"site": "S2", "mean": -0.91, "tensor": [[-1.43, 0, 0], [0, -1.43, 0], [0, 0, 0.14]]}]}, "ground_state": {"method": "r²SCAN+rVV10", "program": "dft", "energy_above_hull_meV_per_atom": 0, "magnetic_order": "none"}, "notes_on_the_results": {"notes": ["Where the gap without exact exchange is narrow or closed, as it is here, HSE06's electronic permittivity can be far off.", "The remaining notes are on the crystal's structure and ground state.", "At its size, the gap in r²SCAN+rVV10 is typically 20 to 40% too narrow, by our tests, and can be under half the real one."]}, "run_times": {"this_property": ["HSE06 single point (6 atoms, 72 k-points): 16 s on 16 vCPUs (Intel Xeon).", "HSE06 DFPT permittivity and Born charges with their ground state (6 atoms, 72 k-points, 72-point k-mesh for the field's response in a reduced basis, 576-point k-mesh for the sum of the electric susceptibility, 32-point k-mesh for the exact exchange in that response): 13 min on 16 vCPUs (Intel Xeon).", "Together these used 3.4 vCPU-hours."]}}